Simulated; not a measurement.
{"material": "amorphous Ga₄₇In₂₉Sn₂₄ oxide", "nominal_atomic_percent": {"Ga": 17.94, "In": 11.07, "O": 61.83, "Sn": 9.16}, "how_its_cells_were_made": "The learned potential PET-MAD-S 1.6 cooled 6 melts of about 99 atoms (starting temperature 3400 to 3800 K) at 76 to 84 K/ps, with its pressure corrected to DFT's, to 45% of their starting temperature, and then to 300 K in a few ps. VASP, in r²SCAN+rVV10 without spin, then relaxed each glass's atoms and volume at 0 K. Springs kept the hot anions from pairing. So fast a quench leaves more disorder than a real glass has, and the composition may really crystallise or unmix.", "cell": "Number 6 of 6. One cell's values scatter about the glass's.", "atoms_in_the_cell": {"Ga": 17, "In": 11, "O": 60, "Sn": 9}, "structure": {"method": "A learned potential's quench, last relaxed in r²SCAN+rVV10 by our DFT code.", "cubic_cell_side_angstrom": 10.661, "positions_angstrom": {"Ga": [[10.08, 2.05, 6.9], [0.76, 8.34, 5.59], [7.51, 0.34, 3.27], [3.91, 6.0, 0.88], [0.16, 9.82, 2.42], [3.69, 6.64, 5.8], [8.59, 8.25, 3.92], [6.13, 1.4, 5.74], [9.02, 5.94, 5.73], [2.99, 8.96, 10.49], [6.41, 8.7, 6.0], [8.06, 0.08, 8.09], [9.59, 4.59, 1.47], [6.76, 4.13, 1.14], [3.64, 4.61, 8.58], [4.44, 0.73, 2.73], [0.91, 10.54, 7.97]], "In": [[9.13, 8.02, 8.22], [5.71, 7.25, 8.94], [3.98, 3.37, 4.91], [3.03, 8.37, 2.95], [5.94, 6.21, 3.57], [5.86, 10.01, 0.11], [3.98, 9.91, 7.58], [1.87, 2.55, 2.1], [1.14, 6.42, 8.1], [6.34, 4.78, 6.49], [3.46, 1.43, 10.32]], "O": [[9.7, 8.02, 10.31], [9.17, 9.01, 2.3], [1.35, 8.79, 1.38], [4.53, 8.86, 9.36], [5.69, 4.47, 4.54], [3.21, 10.29, 3.66], [5.5, 10.38, 6.24], [1.13, 1.82, 7.72], [4.32, 3.15, 9.38], [3.96, 7.8, 1.21], [7.5, 9.09, 7.55], [2.07, 7.24, 6.43], [4.33, 5.32, 6.99], [8.85, 1.08, 2.22], [7.62, 6.62, 8.59], [7.62, 1.66, 4.57], [9.65, 7.67, 5.28], [0.36, 3.89, 2.51], [1.96, 2.84, 0.04], [0.94, 0.78, 2.59], [4.36, 5.84, 9.77], [2.39, 10.36, 9.14], [3.81, 10.36, 0.83], [8.14, 3.95, 2.53], [6.92, 4.22, 8.47], [6.69, 8.11, 0.13], [10.15, 5.04, 4.53], [4.91, 7.9, 6.9], [9.74, 0.28, 7.38], [0.33, 8.66, 7.58], [8.24, 4.2, 5.84], [2.11, 10.32, 6.37], [10.62, 5.53, 9.86], [7.36, 1.59, 7.4], [6.93, 2.6, 0.09], [7.78, 0.08, 9.94], [7.38, 9.49, 4.48], [1.86, 4.47, 8.33], [9.68, 3.39, 8.13], [10.46, 1.1, 9.97], [3.87, 2.17, 1.72], [7.99, 5.43, 0.37], [6.1, 0.04, 2.13], [2.14, 5.79, 1.57], [10.06, 6.36, 1.86], [2.02, 7.48, 9.74], [2.25, 2.45, 4.27], [5.15, 0.69, 9.15], [2.84, 5.14, 4.62], [7.63, 7.05, 2.84], [4.44, 7.45, 4.27], [9.79, 6.06, 7.44], [7.14, 6.76, 5.58], [10.35, 2.06, 5.11], [4.98, 1.63, 4.26], [5.23, 2.77, 6.7], [9.58, 3.4, 0.06], [5.37, 5.16, 1.73], [0.33, 9.76, 4.39], [1.38, 7.45, 3.87]], "Sn": [[1.19, 5.5, 3.54], [8.74, 4.97, 9.05], [8.79, 1.5, 0.3], [1.63, 0.61, 4.6], [0.6, 2.97, 9.34], [0.72, 7.01, 0.49], [6.05, 2.44, 8.7], [8.32, 7.48, 1.0], [8.96, 3.2, 4.24]]}}, "density": {"method": "The volume that VASP's r²SCAN+rVV10 gave after the learned potential's quench.", "known_error": "It was 4% from the measured density (root mean square) in 45 oxide glasses and dense films.", "g_per_cm3": 6.13}, "thermal_conductivity": {"method": "Calculated by the harmonic theory of Allen and Feldman, in r²SCAN+rVV10 without spin, by our plane-wave PAW DFT code. That relaxed the cell's atoms again at its volume, to 0.003 eV/Å, and found its force constants by perturbation theory, at 500 eV and Γ. They were interpolated to 4×4×4 wavevectors, with the long-ranged forces of the Born charges. A mode's diffusivity sums its couplings to the others by the heat flux, and we gave that sum's delta function a Gaussian's standard deviation of 1.1 meV, which is four spacings of the lower half of the modes. The modes have Bose–Einstein statistics, and the structure is frozen at every temperature. Anharmonicity, the long free paths of sound waves, any electrons' heat and a film's interfaces are left out.", "known_error": "It usually reads low, and it failed its check on films. For about 55 bulk oxide glasses at room temperature, it gave a median 0.8 of the measured value, and 0.65 to 1.1 for eight in ten. About a quarter of those were measured as diffusivities, which we multiplied by our own heat capacities. For 19 oxide and nitride films the median was 0.8 too, but that range was 0.5 to 1.6, and it predicted the changes between one laboratory's films no better than assuming none. In–Zn and In–Ga–Zn oxides read 0.45 to 0.75, and no oxide of Hf or Zr could be checked. Other temperatures are nearly unchecked, and the cold values can be much lower still, as Si₃N₄'s was at 100 K.", "at_300_k_w_per_m_k": 0.813, "along_x_y_and_z_at_300_k_w_per_m_k": [0.834, 0.802, 0.803], "by_temperature_w_per_m_k": {"100 K": 0.452, "150 K": 0.598, "200 K": 0.697, "250 K": 0.765, "300 K": 0.813, "400 K": 0.871, "500 K": 0.904, "600 K": 0.923}}, "dielectric_response": {"method": "Perturbation theory in r²SCAN+rVV10 by our DFT code, on a shifted 2×2×2 mesh, with the ions' part from the harmonic modes at Γ. One soft mode can dominate that part in a cell.", "known_error": "These weren't themselves checked against measurements. In 356 oxide cells both constants were a median 2% above those of a method in VASP, whose static constant erred by about 25% against measured oxides. That one was 1.6 to 1.8 times too high for five of nine films with much La or Zr, and only 0.4 to 0.6 of the four highest measured constants, those of Nb₂O₅, SrTa₂O₆, LaLuO₃ and a bismuth borate.", "electronic_dielectric_constant": 4.08, "static_dielectric_constant": 19.4, "mean_born_charges_e": {"Ga": 3.05, "In": 3.26, "O": -2.06, "Sn": 4.01}}, "run_times": ["r²SCAN+rVV10 relaxation, perturbation theory with a field and Allen–Feldman sums in our DFT code (97 atoms): 617 s on 16 vCPUs (AMD EPYC)."]}